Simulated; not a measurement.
{"formula": "Pb3SnTe4", "space_group": "Pmn2_1", "property": "effective masses", "method": {"name": "r²SCAN+rVV10 without spin–orbit coupling or phonons, as the bare bands' conductivity masses, averaged over each edge's carriers at 300 K", "program": "The DFT code and BoltzTraP2 26.3.1", "known_error": "Without spin–orbit coupling, masses in compounds of Tl, Pb, Bi, Po or At can be far off, and in our tests on two lead chalcogenides were about four times the measured ones or more."}, "notes": ["A carrier's mass is the harmonic mean over directions.", "The distance to the next band is the least at one k-point, among the states within 0.1 eV of the edge.", "Spin–orbit coupling on its heavy atoms can change the masses markedly.", "Coordinates of k are in the reciprocal axes of the conventional cell.", "The remaining notes are on the crystal's structure and ground state.", "The ground state's two gaps alone don't show whether spin–orbit coupling has inverted the bands.", "Without spin–orbit coupling, the gap in r²SCAN+rVV10 of a compound of Pb, Bi or Po can be far wider than the real one, as it is in PbTe and Bi₂Te₃.", "With spin–orbit coupling a gap in r²SCAN+rVV10 is usually too narrow, unless the bands are inverted, so it needn't be nearer the real one than the gap without."], "caution": "The crystal's structure or ground state is in some doubt; see the notes after the results.", "structure": {"cell": {"a": 8.939, "b": 10.896, "c": 6.515}, "sites": [["Pb", "2a", 0, 0.1804, 0], ["Pb", "4b", 0.2262, 0.6602, 0.0023], ["Sn", "2a", 0, 0.8448, 0.514], ["Te", "2a", 0, 0.1789, 0.4941], ["Te", "2a", 0, 0.8781, 0.9784], ["Te", "4b", 0.2256, 0.6465, 0.493]], "relaxed_in": "r²SCAN+rVV10", "starting_structure": "a calculated one from the Alexandria database"}, "values": {"electron_mass_mₑ": 0.56, "electron_masses_by_direction_mₑ": {"along b": 0.35, "along a": 0.44, "along c": 3.5}, "electron_density_of_states_mass_mₑ": 1.5, "effective_density_of_conduction_states_at_300_K_per_cm3": 4.8e+19, "conduction_bottom_at": "near k = (0.41, 0, 0.07)", "distance_to_the_next_conduction_band_eV": 0.0, "hole_mass_mₑ": 0.4, "hole_masses_by_direction_mₑ": {"along c": 0.2, "along b": 0.54, "along a": 1.7}, "hole_density_of_states_mass_mₑ": 1.4, "effective_density_of_valence_states_at_300_K_per_cm3": 4.1e+19, "valence_top_at": "near k = (0.2, 0.01, 0.43)", "distance_to_the_next_valence_band_eV": 0.0}, "ground_state": {"method": "r²SCAN+rVV10", "program": "dft", "energy_above_hull_meV_per_atom": 155, "magnetic_order": "none"}, "notes_on_the_results": {"notes": ["The remaining notes are on the crystal's structure and ground state.", "Another structure of this formula, one from the Materials Project in space group P4/mmm, lies 151 meV per atom below the crystal."]}, "run_times": {"this_property": ["r²SCAN+rVV10 single point with band energies, 7 runs (16 atoms, 54 k-points): from 22 s (bands at 2 k-points) to 2.2 min (bands at 320 k-points) on 16 vCPUs, summing to 8.9 min.", "BoltzTraP2, band interpolation and Boltzmann transport (16 atoms, 10 bands, 619 irreducible k-points): 11 s on 4 vCPUs (AMD EPYC).", "Together these used 2.4 vCPU-hours."]}}